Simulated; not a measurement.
{"formula": "Cs2LiLuSb2", "space_group": "Ibam", "property": "band gap under pressure", "method": {"name": "r²SCAN+rVV10, from cells of slightly less and more volume with the shape and atoms relaxed, at 0 K", "program": "dft", "known_error": "In our tests of r²SCAN on nine mostly stiff crystals without moments, the gap's dE/d ln V was on average 1.0 eV from the measured one and its dE/dP 7 meV per GPa, though a soft crystal's error per GPa can be many times that."}, "notes": ["The slopes leave out spin–orbit coupling, which can change them.", "The remaining notes are on the crystal's structure and ground state.", "The gap in r²SCAN+rVV10 is typically 20 to 30% too narrow, by our tests."], "caution": "Some of these results are doubtful; see the notes after them.", "structure": {"cell": {"a": 7.237, "b": 17.235, "c": 7.283}, "sites": [["Cs", "8j", 0.2223, 0.1799, 0], ["Li", "4a", 0, 0, 0.25], ["Lu", "4b", 0.5, 0, 0.25], ["Sb", "8j", 0.2424, 0.4111, 0]], "relaxed_in": "r²SCAN+rVV10", "starting_structure": "a guess, made by putting other elements into another crystal's structure, and relaxing or resizing it with learned potentials"}, "values": {"gap_slope_with_pressure_meV_per_GPa": -59.9, "gap_slope_with_log_volume_eV": 1.22, "least_direct_gap_slope_with_log_volume_eV": 0.31, "hydrostatic_bulk_modulus_GPa": 20.4}, "ground_state": {"method": "r²SCAN+rVV10", "program": "dft", "energy_above_hull_meV_per_atom": 0, "band_gap_eV": 1.36, "band_gap_with_spin_orbit_eV": 1.34, "magnetic_order": "none"}, "notes_on_the_results": {"notes": ["With 2% less and more volume (steps of 0.02 in ln V), and the shape and atoms relaxed, the pressure changes by +0.43 and −0.39 GPa, which is a bulk modulus of 20.4 GPa. Each 1% of volume changes a by 0.33%, b by 0.39% and c by 0.29%.", "The r²SCAN+rVV10 gap changes by −26 meV when squeezed and by +23 meV when stretched, so dE/d ln V is 1.22 eV and dE/dP is −59.9 meV per GPa.", "The least direct gap changes by −7 meV when squeezed and by +5 meV when stretched, so its dE/d ln V is 0.31 eV and its dE/dP is −15.3 meV per GPa.", "A slope of under 1 eV in the volume is within the method's error, so even its sign is unsure."]}, "run_times": {"this_property": ["r²SCAN+rVV10 relaxation in a fixed cell, 6 runs (12 atoms, 75 k-points): from 10 s (1 step) to 26 s (4 steps) on 16 vCPUs (Intel Xeon), summing to 1.9 min.", "r²SCAN+rVV10 single point with band energies, 3 runs (12 atoms, 24 k-points, bands at 28 k-points): 10 to 17 s each on 16 vCPUs (Intel Xeon), summing to 42 s.", "Together these used 41 vCPU-minutes."]}}